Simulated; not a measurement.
{"step": "Ge–O + H₂ → Ge–H + H–O", "site": "one of the stack's own Ge–O bonds", "place": "1.4 Å into the amorphous GeO₂ from interface 1, Ge(001) under GeO₂", "stack": "GeO₂ on Ge(001)", "series": ["the reactions of one bond (at Ge131–O192, one of the stack's own Ge–O bonds) in a stack of GeO₂ on Ge(001), by the reagent"], "model": "The clean cell has 193 atoms and is 11.4 × 11.4 Å in the plane. It repeats 18 Å of Ge and 11 Å of amorphous GeO₂, with no vacuum. In the plane the Ge has r²SCAN's lattice constant (a = 5.677 Å). The film is one small, fully bonded network of about 3.6 g/cm³, which stands in for the glass. The channel's atoms with one, two and three bonds to O number 4, 4 and 0 at interface 1, and 1, 4 and 3 at interface 2. The cell is one of 48 networks that were annealed by switching bonds under a model of springs, with six H atoms on chosen sorts of site. The learned potential PET-MAD relaxed the lowest, and r²SCAN chose among eight for a low energy, a clean gap, a small field in the channel and a usual density. The cell was aged until 47 anneals and pushes with PET-MAD proposed nothing that r²SCAN put 0.01 eV lower. r²SCAN then relaxed its atoms and its period. A real interface has many local structures, and this is only one.", "method": "Plane-wave PAW DFT in our DFT code, with waves that fade out about a cutoff of 510 eV and end at 561, the one k-point (¼, ¼, ¼) and 0.01 eV of Gaussian smearing. A model of springs sketched routes for this step, with its possible partners and the sides from which they meet. A learned potential followed those, and proposed 2 routes. The meta-GGA r²SCAN took a single point at each one's top, and relaxed the ends of each, with all atoms free in a fixed lattice. It ran a climbing-image nudged elastic band of five inner images on 1 of them. The screened hybrid HSE06 then relaxed that route's ends and band again. The values in the double range-separated hybrid HISS are single points on HSE06's structures. The values in r²SCAN+rVV10 and the GGA RPBE are single points on r²SCAN's structures. The periodic images of each stage's fitted dipole are removed by this study's own model of layered dielectrics. Every functional's start, top and end were solved with a search for lower electronic states. This is one step at one site of one model, and another mechanism can be lower. The energies have no vibrations, tunnelling or temperature.", "known_errors": "Against 10 measured activation energies of H₂'s reaction with dangling bonds and of the H's loss, with zero-point terms, HSE06 was 0.35 eV off on average (16% of their size). That missed our marks, but beat predicting no change between like cases. The others' mean misses were: HISS 0.36 eV (17%), r²SCAN 0.39 eV (18%). At the Si and Ge of a channel, its barriers counted from H₂ in the gas were on average 0.33 eV too low (21%), and its energies to free an H atom 0.48 eV too high (18%). Some of the measured barriers count from H₂ dissolved in the oxide, which could move that first error by 0.1 eV (6%) either way. Those are all in Si, SiGe, SiC or SiO₂, and no other material's, passivant's or step's energy was checked. In 162 cases drawn at random, a wider search from another seed found a top over 0.1 eV lower in r²SCAN for 11, by up to 1.05 eV (65% of its barrier). In 124 cases, VASP's r²SCAN barrier on the same structures differed by 0.01 eV on average (0.9%).", "notes": ["In HSE06 and r²SCAN an atom over 5 Å away moves by over 0.4 Å between the ends, so the energies may include a change in the stack itself."], "conventions": "The reaction energy is the end's less the start's. Each is this route's own local minimum, with the reactants or the products side by side, and their lowest form can lie well under it. Atoms keep their numbers in the clean stack, but for added ones and the site's own H, which follow those, and z runs across the layers. Each near atom is given in one periodic image, so a bond may cross the cell's edge. An IAO charge is an atom's charge in our DFT code's intrinsic atomic orbitals.", "bonds_in_HSE06": {"broken": ["Ge131–O192", "H194–H195"], "formed": ["Ge131–H194", "O192–H195"]}, "barrier_eV": {"HSE06": 1.53, "HISS": 1.66, "r²SCAN": 1.52, "r²SCAN+rVV10": 1.52, "RPBE": 1.58}, "reverse_barrier_eV": {"HSE06": 1.81, "HISS": 1.97, "r²SCAN": 1.71, "r²SCAN+rVV10": 1.68, "RPBE": 1.86}, "reaction_energy_eV": {"HSE06": -0.28, "HISS": -0.3, "r²SCAN": -0.18, "r²SCAN+rVV10": -0.16, "RPBE": -0.28}, "eV over the neutral site alone and H₂ in the gas": {"start": {"HSE06": 0.18, "HISS": 0.15, "r²SCAN": 0.11, "r²SCAN+rVV10": 0.01, "RPBE": 0.38}, "top": {"HSE06": 1.71, "HISS": 1.81, "r²SCAN": 1.63, "r²SCAN+rVV10": 1.53, "RPBE": 1.95}, "end": {"HSE06": -0.1, "HISS": -0.15, "r²SCAN": -0.07, "r²SCAN+rVV10": -0.15, "RPBE": 0.09}}, "agreement_of_the_functionals": {"spread_of_the_barrier": "0.14 eV, or 9% of HSE06's barrier", "all_give_the_reaction_energy_one_sign": true}, "paths": {"HSE06": {"distance_along_it_angstrom": [0.0, 1.89, 3.51, 5.04, 7.15, 9.46, 11.4], "uncorrected_energy_eV": [0.0, 0.17, 0.33, 1.53, 0.23, -0.08, -0.28], "lengths_angstrom": {"Ge131–O192": [1.74, 1.74, 1.74, 1.87, 2.68, 3.09, 3.14], "Ge131–H194": [3.93, 2.97, 2.5, 1.8, 1.5, 1.5, 1.5], "O192–H195": [3.44, 2.57, 2.18, 1.21, 0.97, 0.96, 0.97], "H194–H195": [0.74, 0.74, 0.75, 1.05, 2.16, 2.09, 2.51]}}, "r²SCAN": {"distance_along_it_angstrom": [0.0, 0.5, 3.16, 5.17, 7.16, 9.78, 11.79], "uncorrected_energy_eV": [0.0, 0.01, 0.29, 1.52, 0.3, 0.01, -0.18], "lengths_angstrom": {"Ge131–O192": [1.74, 1.74, 1.75, 1.88, 2.65, 3.06, 3.16], "Ge131–H194": [3.91, 3.67, 2.65, 1.8, 1.5, 1.5, 1.5], "O192–H195": [3.4, 3.52, 2.31, 1.21, 0.97, 0.97, 0.97], "H194–H195": [0.74, 0.74, 0.74, 1.05, 2.16, 2.07, 2.58]}}}, "hydrogen's_vibrations_in_r²SCAN": {"moving_atoms_with_all_others_held": ["H194", "H195"], "harmonic_modes_per_cm": {"start": [180, 239, 268, 357, 412, 4427], "top": ["1377i", 499, 1012, 1149, 1676, 1759], "end": [483, 669, 703, 1045, 2257, 3506], "H₂ in the gas": [4437]}, "zero_point_energy_to_add_eV": {"barrier": {"H": 0.013, "D": 0.009}, "top_over_H₂_in_the_gas": {"H": 0.1, "D": 0.07}, "reverse_barrier": {"H": -0.159, "D": -0.113}, "reaction_energy": {"H": 0.172, "D": 0.122}}}, "rates": {"about": "Estimates as (kT/h) exp(−barrier/kT), with any zero-point term above, and with no entropy or tunnelling. They are for atoms that already lie as at that end, so the supply of a reactant isn't in them. A barrier under 0.15 eV has none, nor has a path with no top between its ends, or an end that is held or that lies over a dip. The isotope ratio is from the harmonic partition functions of the modes above. An error of 0.1 eV is a factor of 18 at 125 °C, and of 6 at 400 °C.", "forward at 125 °C": {"log10_per_second": {"HSE06": -6.6, "HISS": -8.3, "r²SCAN": -6.5, "r²SCAN+rVV10": -6.5, "RPBE": -7.2}, "spread_in_decades": 1.8, "rate_over_that_with_D_for_every_moving_H": 2.0}, "forward at 400 °C": {"log10_per_second": {"HSE06": 1.6, "HISS": 0.6, "r²SCAN": 1.7, "r²SCAN+rVV10": 1.7, "RPBE": 1.2}, "spread_in_decades": 1.1, "rate_over_that_with_D_for_every_moving_H": 2.0}, "reverse at 125 °C": {"log10_per_second": {"HSE06": -8.0, "HISS": -10.0, "r²SCAN": -6.7, "r²SCAN+rVV10": -6.3, "RPBE": -8.6}, "spread_in_decades": 3.7, "rate_over_that_with_D_for_every_moving_H": 4.5}, "reverse at 400 °C": {"log10_per_second": {"HSE06": 0.8, "HISS": -0.4, "r²SCAN": 1.5, "r²SCAN+rVV10": 1.8, "RPBE": 0.4}, "spread_in_decades": 2.2, "rate_over_that_with_D_for_every_moving_H": 2.7}}, "electrons_in_HSE06": {"gap of Ge, eV": 0.67, "start": {"iao_charges": {"H194": 0.02, "H195": -0.02, "Ge131": 1.65, "O192": -0.8}}, "top": {"iao_charges": {"H194": -0.19, "H195": 0.29, "Ge131": 1.54, "O192": -0.76}}, "end": {"iao_charges": {"H194": -0.06, "H195": 0.38, "Ge131": 1.37, "O192": -0.78}}}, "ends_in_HSE06": {"start": [{"atom": "H194", "bonds_angstrom": {"H195": 0.742}}, {"atom": "H195", "bonds_angstrom": {"H194": 0.742}}, {"atom": "Ge131", "bonds_angstrom": {"O188": 1.715, "O192": 1.735, "O141": 1.748, "O146": 1.758}, "bond_angles_degrees": [104.9, 107.3, 108.1, 109.4, 112.6, 114.2]}, {"atom": "O192", "bonds_angstrom": {"Ge131": 1.735, "Ge89": 1.787}, "bond_angles_degrees": [130.4]}], "end": [{"atom": "H194", "bonds_angstrom": {"Ge131": 1.501}}, {"atom": "H195", "bonds_angstrom": {"O192": 0.97}}, {"atom": "Ge131", "bonds_angstrom": {"H194": 1.501, "O188": 1.731, "O146": 1.755, "O141": 1.797}, "bond_angles_degrees": [104.7, 105.8, 106.1, 109.7, 113.1, 116.6]}, {"atom": "O192", "bonds_angstrom": {"H195": 0.97, "Ge89": 1.767}, "bond_angles_degrees": [110.6]}]}, "near_atoms_in_HSE06_angstrom": {"start": {"H195": [-2.45, -1.21, 0.45], "H194": [-2.86, -1.15, 1.06], "O192": [0.73, -0.62, -0.71], "Ge131": [1.06, -1.34, 0.83], "O182": [-1.62, 1.46, -0.72], "Ge89": [0.82, -1.31, -2.36], "O146": [-0.26, -2.32, 1.46], "O188": [1.51, -0.07, 1.9], "Ge127": [-1.83, 2.33, 0.77], "O133": [-2.05, 1.26, 2.13], "O141": [2.43, -2.38, 0.55], "H98": [-3.17, -0.01, -1.37], "O150": [-1.6, -3.27, -0.9], "Ge86": [-0.01, 0.54, -3.69], "O138": [0.66, 1.99, 3.46], "Ge114": [1.23, 0.35, 3.56], "Ge122": [-0.83, -3.73, 0.58], "O158": [3.83, 1.74, -0.71], "Ge93": [-4.06, -0.92, -2.22], "O135": [4.16, 0.87, 1.98], "Ge126": [2.28, -4.11, 0.7], "O156": [0.65, -4.63, 0.24], "Ge112": [-3.51, 1.27, 3.09], "Ge83": [2.84, -2.3, -3.36], "O139": [-4.49, 0.05, 2.34], "O134": [5.3, -0.97, 0.21], "O183": [-4.55, -3.35, 0.51], "O145": [3.42, -4.66, -0.52], "Ge97": [-5.35, -2.32, -0.69]}, "top, those over 0.1 Å from the start": {"H195": [0.0, 0.0, 0.0], "H194": [-0.21, 0.01, 1.03], "Ge131": [0.95, -1.36, 0.98], "O146": [-0.31, -2.47, 1.55], "O188": [1.96, -0.63, 2.19], "O141": [2.18, -2.48, 0.32], "H98": [-3.2, -0.08, -1.27], "O138": [0.78, 1.78, 3.25], "Ge114": [1.41, 0.2, 3.61], "Ge122": [-0.86, -3.82, 0.59], "O158": [3.88, 1.66, -0.76], "Ge126": [2.18, -4.18, 0.63], "O156": [0.56, -4.81, 0.25], "O134": [5.18, -1.01, 0.21]}, "end, those over 0.1 Å from the start": {"H195": [1.93, -1.03, -0.39], "H194": [-0.03, -0.39, 1.05], "O192": [1.44, -0.42, -0.96], "Ge131": [0.49, -1.58, 1.8], "Ge89": [0.96, -1.21, -2.46], "O146": [-0.7, -2.86, 1.98], "O188": [1.1, -1.28, 3.4], "O133": [-2.24, 1.19, 2.0], "O141": [1.84, -2.33, 0.89], "H98": [-3.22, 0.0, -1.28], "O150": [-1.52, -3.1, -0.76], "O138": [0.81, 1.44, 2.87], "Ge114": [1.27, 0.31, 4.1], "Ge122": [-0.99, -3.95, 0.67], "O158": [3.87, 1.58, -0.88], "O135": [3.78, 0.65, 1.81], "Ge126": [2.07, -4.06, 0.74], "O156": [0.52, -4.77, 0.29], "Ge112": [-3.68, 1.32, 2.98], "Ge83": [2.85, -2.28, -3.54], "O139": [-4.75, 0.21, 2.18], "O134": [5.09, -1.09, 0.16], "O183": [-4.53, -3.32, 0.42], "O145": [3.23, -4.36, -0.54]}}, "run_times": ["r²SCAN relaxation in our DFT code (193 atoms): 119 s on 16 vCPUs (AMD EPYC).", "r²SCAN single point with a search for lower states in our DFT code, 4 runs (193 to 195 atoms): 159 to 316 s each on 16 vCPUs (AMD EPYC, Intel Xeon).", "sketches of the reaction's routes from a model of springs: 3 s on 2 vCPUs (AMD EPYC).", "searches for saddles and their ends with a learned potential, and not DFT (195 atoms): 32 s on one shared H100.", "r²SCAN single point in our DFT code, 2 runs (195 atoms): 109 to 112 s each on 16 vCPUs (Intel Xeon).", "r²SCAN relaxation of a reaction's end in our DFT code, 4 runs (195 atoms): 129 to 338 s each on 16 vCPUs (AMD EPYC, Intel Xeon, Intel Xeon 6975P-C).", "r²SCAN elastic band in our DFT code (195 atoms): 1,745 s on 32 vCPUs (Intel Xeon).", "HSE06 relaxation in our DFT code (193 atoms): 317 s on 32 vCPUs (AMD EPYC).", "HSE06 single point with a search for lower states in our DFT code (193 atoms): 48 s on one H200.", "HSE06 relaxation of a reaction's end in our DFT code, 2 runs (195 atoms): 210 to 287 s each on 32 vCPUs (AMD EPYC).", "HSE06 elastic band in our DFT code (195 atoms): 11,692 s on 32 vCPUs (Intel Xeon).", "HSE06 single point with a search for lower states in our DFT code, 3 runs (195 atoms): 692 to 1,106 s each on 32 vCPUs (AMD EPYC).", "HISS single point with a search for lower states in our DFT code, 3 runs (195 atoms): 839 to 999 s each on 32 vCPUs (AMD EPYC).", "HISS single point with a search for lower states in our DFT code (193 atoms): 60 s on one H200.", "RPBE single point with a search for lower states in our DFT code, 4 runs (193 to 195 atoms): 142 to 264 s each on 16 vCPUs (AMD EPYC, Intel Xeon).", "r²SCAN+rVV10 single point with a search for lower states in our DFT code, 4 runs (193 to 195 atoms): 164 to 303 s each on 16 vCPUs (AMD EPYC, Intel Xeon).", "r²SCAN displacements of hydrogen in our DFT code, 3 runs (195 atoms): 390 to 561 s each on 16 vCPUs (AMD EPYC)."]}